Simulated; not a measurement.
{"formula": "Sn3GeO8", "space_group": "Immm", "property": "point defect", "of": {"defect": "interstitial Ge"}, "method": {"name": "r²SCAN supercell at one k-point, searched from several starting structures in PBEsol, relaxed in VASP, given its energies by single points in our DFT code, corrected for its size, and set against HSE06's band edges, with VASP's changes of energy in a larger supercell of 252 atoms", "program": "VASP 6.6.1 for the supercells' structures, with our DFT code for their energies, our DFT code for the band edges and the permittivity, and pydefect 0.10.1 for the correction", "known_error": "This sort of defect wasn't checked systematically, but donors' levels deeper than 0.1 eV were 0.4 eV from measured ones on average, and anion vacancies' 0.6 eV; formation energies were 0.5 eV off for Schottky and Frenkel pairs, nearly all in halides, and a like calculation of neutral oxygen vacancies was 0.8 eV off; those tests had no larger supercell. All those tests but the oxygen vacancies' had VASP's energies for the supercells, and not our DFT code's. The cells weren't relaxed again in our DFT code, which would usually change the energies only slightly. A capture's relaxation and emission peak are more sensitive to that."}, "notes": ["Charges from +4 to 0 were calculated, in a supercell of 96 atoms whose images lie 11.2 Å apart. There, at one mean-value k-point, away from Γ, VASP relaxed 34 defect structures with PBEsol, and then, with r²SCAN, the best at each charge that the defect held. A relaxation stops, often at its first step in the second functional, once it is predicted to gain under 4 meV more in the first or 8 meV in the second, and that gain is counted. One that runs out of steps may have up to 50 meV left. The size correction (after Kumagai and Oba) uses a static permittivity of 10.2 to 13.8 by axis.", "The remaining notes are on the crystal's structure and ground state.", "The gap of an oxide of Zn, Cd, In or tetravalent Sn in r²SCAN is often half the real one."], "caution": "Some of these results are doubtful; see the notes after them.", "values": {"host_band_gap_eV": 2.88, "stable_charges": [4, 2, 1, 0], "further_charges_may_be_stable": true, "transition_levels": [{"charges": "+4/+2", "above_valence_band_eV": 1.77, "below_conduction_band_eV": 1.11}, {"charges": "+2/+1", "above_valence_band_eV": 2.79, "below_conduction_band_eV": 0.08, "kind": "shallow donor"}, {"charges": "+1/0", "above_valence_band_eV": 2.85, "below_conduction_band_eV": 0.02, "kind": "shallow donor"}], "formation_energy_with_fermi_level_at_valence_band_top_eV": {"+4": -6.49, "+3": -4.62, "+2": -2.96, "+1": -0.16, "0": 2.69}, "formation_energy_with_fermi_level_in_mid_gap_eV": -0.74, "growth_for_these_energies": {"favours_the_defect": "most", "chemical_potentials_from_elements_at_0_K_eV": {"Ge": 0.0}, "in_equilibrium_with": ["the phases into which the crystal would decompose, in its place", "elemental Ge"]}, "opposite_growth": {"chemical_potentials_from_elements_at_0_K_eV": {"Ge": -3.25}, "in_equilibrium_with": ["the phases into which the crystal would decompose, in its place", "O₂ gas at 1000 K and 1 bar", "solid SnO₂ from the Materials Project"], "adds_to_formation_energy_eV": 3.25}, "capture_of_a_carrier": {"charge_before": 2, "captures": "hole", "zero_phonon_line_eV": 1.67, "relaxation_energy_eV": null, "mean_phonon_energy_meV": null, "huang_rhys_factor": null, "classical_barrier_to_nonradiative_capture_eV": null, "emission_peak_if_radiative_eV": null, "emission_width_at_300_K_eV": null}}, "structure": {"cell": {"a": 6.239, "b": 6.609, "c": 6.627}, "sites": [["Sn", "2a", 0, 0, 0], ["Sn", "4f", 0.2494, 0.5, 0], ["Ge", "2b", 0, 0.5, 0.5], ["O", "4g", 0, 0.3028, 0], ["O", "4h", 0, 0.2028, 0.5], ["O", "8m", 0.2675, 0, 0.1874]], "relaxed_in": "r²SCAN", "starting_structure": "an ordered model of a disordered alloy, made by putting other elements into a structure from the Materials Project or the Crystallography Open Database and relaxing it with the learned potential PET-OMat"}, "ground_state": {"method": "r²SCAN", "program": "our DFT code", "energy_above_hull_meV_per_atom": 35, "magnetic_order": "none"}, "notes_on_the_results": {"notes": ["Aligned by the mean electrostatic potential, HSE06's valence-band top lies 0.90 eV below r²SCAN's, and its conduction-band bottom 0.19 eV above r²SCAN's, whose gap is 1.78 eV with the supercell's settings. These values leave out spin–orbit coupling, which hardly changes the ground state's gap. Unless it is said below, a deep level stays put while those edges move, so its depth changes by that edge's shift.", "The formation energies and levels are from single points in our DFT code with r²SCAN, at the same k-point, on the structures that VASP relaxed: the perfect cell's and the defect's at charges of +4, +3, +2, +1 and 0. The elements' energies are our DFT code's too, as the chemical potentials are. The structures, the spins, the orbitals that decide which states count, the band masses, the changes in the larger supercell and the relaxation that follows a capture are VASP's. So are r²SCAN's own gap and band edges above, and the energy by which the perfect crystal traps a carrier, which therefore compares only roughly with the energies here.", "With r²SCAN, VASP also relaxed the states that are stable or nearly so in a larger supercell, of 252 atoms whose images lie 14.6 Å apart, and corrected them likewise. That changed their energies by −0.01 eV at +4, −0.16 eV at +3 and −0.18 eV at +2. The results include those changes, while the structures, the relaxation that follows a capture and any other state's energy are the first cell's. Counting from the valence-band top, the first cell alone gave (+4/+2) at 1.86 eV; (+2/+1) shallow, about 0.081 eV from the conduction-band bottom by a hydrogen-like model; (+1/0) shallow, about 0.02 eV from the conduction-band bottom by a hydrogen-like model.", "The level (+4/+2) takes more than one electron at once, but there the charge +3 lies 0.10 eV higher, so near that a negative U isn't shown. The level (+2/+1) is shallow: no deeper state of its electron was found by a search that began in PBEsol, and a hydrogen-like model with a calculated band mass of 0.23 free-electron masses binds it by roughly 0.081 eV. The level (+1/0) is shallow: no deeper state of its electron was found by a search that began in PBEsol, and a hydrogen-like model with a calculated band mass of 0.23 free-electron masses binds it by roughly 0.02 eV.", "At a charge of +2, it has 4 O at 1.80 to 2.01 Å, and one Ge atom has moved 1.1 Å away from it. At a charge of +4, it has 6 O at 1.81 to 1.96 Å.", "These energies put the crystal 35 meV per atom above its competing phases of other formulas, so it is taken as level with them, which narrows the chemical potentials' range or fixes them.", "At a charge of +2 the defect can capture a hole from the valence-band top, which frees 1.67 eV. The energy that the atoms then give to phonons is too sensitive to the small forces that were left on the initial structure, so it isn't given, and nor is what follows from it. Any error in HSE06's gap passes into these energies. This capture is at the level (+3/+2), 1.67 eV above the valence-band top and 1.21 eV below the conduction-band bottom. That isn't among the levels above, since the state at a charge of +3 misses being stable by 0.10 eV where it comes nearest. In that state, with one unpaired electron and 71% of the atoms' spin on two Ge and four O, it has 4 O at 1.77 to 1.92 Å, and one Ge atom has moved 1.3 Å away from it. The hole is taken from its band's edge, though by this method it first traps itself in this crystal, by 0.24 eV, which would lower the zero-phonon line by as much.", "No run was made at a negative charge, since the search stops where PBEsol shows no level of the defect's own for more electrons, so such a state isn't ruled out.", "O₂ is taken as no richer than at 1000 K and 1 bar, and all else is at 0 K. With the Fermi level less than 1.62 eV above the valence-band top its energy is below zero, so it would form until it had pushed the Fermi level back.", "The size correction reaches 2.9 eV in the first supercell, so the energy at a charge of +4 and +3 is less sure. Each charge's spin was chosen in PBEsol, at a k-point that splits degenerate levels, so a higher one may be the true one. Only its likeliest places were calculated, so a lower one may have been missed. Only the nearest neighbours are listed, so longer bonds may be left out. HSE06 often makes so wide a gap too narrow, by a few tenths of an eV or, in the widest, by over 2 eV, so levels may lie further from one edge or both than is given, and one just inside the true gap may be missed. The edges' error also passes into the formation energies of charged states, and of those with a shallow or localised carrier."]}, "run_times": {"this_property": ["Our DFT code, r²SCAN single point, 7 runs: from 4 s (12 atoms, 4×4×4 k-mesh) to 59 s (97 atoms, 1 k-point, spin-polarised, charged cell) on 4 vCPUs, summing to 4.2 min.", "Our DFT code, HSE06 single point (12 atoms, 4×4×4 k-mesh): 16 s on 16 vCPUs (AMD EPYC).", "Our DFT code, r²SCAN single point with band energies (12 atoms, 5×5×5 k-mesh, bands at 4 k-points): 7 s on 4 vCPUs (AMD EPYC).", "Our DFT code, r²SCAN DFPT Γ-point phonons, permittivity and Born charges with their ground state (12 atoms, 108 k-points, further k-points of its own for the field's response): 29 s on 16 vCPUs (AMD EPYC).", "pydefect, finite-size charge corrections, 37 runs: 2 to 3 s each on 4 vCPUs, summing to 77 s.", "Its runs, timed or not, include those on the perfect crystal, and any on an element, but not those behind its hull of competing phases."]}}